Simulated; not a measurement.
{"material": "monolayer MoS₂ on TaC(100)", "family": "contacts to monolayer semiconductors", "design": {"channel": "MoS2", "contact": "TaC", "face": null}, "system": "monolayer MoS₂ on TaC(100)", "channel": "MoS₂", "contact": "TaC", "contact_structure": "rock salt", "contact_face": "(100)", "method": "One unstrained sheet on a slab of the contact, relaxed in r²SCAN+rVV10 by our DFT code, with 0.1 eV of Gaussian smearing, from a structure that the learned potential PET-MAD had chosen and relaxed. The free sheet's HSE06 band edges, with spin–orbit shifts from r²SCAN in VASP, are placed by the electrostatic potential at the sheet's innermost atoms. The values are the cells' weighted mean.", "check_against_measurements": {"summary": "Against published spectra of 18 monolayers on clean conductors (such as those of Bruix et al.), hole barriers were 0.20 eV off (root mean square, and 0.64 at worst), and the change from one channel to another 0.13 eV off, while three monolayer transistors' electron barriers (Xing et al. and Liu et al.) were 0.16 to 0.63 eV under the calculated ones. The change from one contact to another is much less sure: in those spectra it was 0.23 eV off, no better than predicting no change (0.20), and in devices, mostly of thicker flakes that were calculated as one sheet, it was 0.34 eV off against 0.42, a gain that rests on one laboratory's series, with only 5 of 14 large calculated changes measured at half their size or more. One more measured contact gave no result, as its relaxation didn't settle. A later comparison, with one spectrum each of MoSSe, WSSe, PtTe₂, phosphorene, arsenene and PbI₂ (such as that of Sakano et al.), was worse: their hole barriers were 0.38 eV off (0.73 for phosphorene), and a change of channel 0.41 eV, against 0.73 for predicting none. Beyond those, only the dichalcogenides of Mo and W, PtSe₂, InSe and GaSe were compared. The other properties, the metallic compounds and most of the other contacts weren't.", "properties": {"electron barrier": {"bar": "missed, with an error of 0.23 eV in a change of contact in spectra, against 0.20 for predicting no change, though it met the bar in devices and, over all the spectra, for a change of channel", "least_change_taken_as_resolved": "0.45 eV"}, "hole barrier": {"bar": "missed, with an error of 0.23 eV in a change of contact in spectra, against 0.20 for predicting no change, though it met the bar in devices and, over all the spectra, for a change of channel", "least_change_taken_as_resolved": "0.45 eV"}}, "failed": {"a barrier's change between two contacts, against spectra": "an error in a change of 0.23 eV, against a bar of 0.40 and 0.20 for predicting no change, though it beat that against devices"}}, "limits": "This is an ideal, clean and static contact to an undoped sheet, unlike a metal that is evaporated straight onto one. The free sheet's edges are moved rigidly, which leaves out the contact's screening of the gap and the mixing of their states. Barriers read from transistors can be far lower. Only pure Fe, Co and Ni have spin, and no charge density wave is looked for. The sheet can shift one thin slab's work function by up to about 0.3 eV.", "caution": "Some of these results are doubtful; see the notes after them.", "definitions": "The electron barrier is the sheet's conduction edge less the Fermi level, and the hole barrier the Fermi level less its valence edge. The spacing is between the two facing planes of atoms. The work of separation parts the two without letting either relax.", "free_sheet": {"structure": "2H", "lattice_A": [3.172, 3.172], "ionisation_energy_eV": 6.305, "electron_affinity_eV": 4.228}, "values": {"electron_barrier_eV": 0.215, "hole_barrier_eV": 1.862, "work_function_of_slab_underside_eV": 3.657, "vacuum_level_change_on_adding_sheet_eV": 0.774, "rigid_work_of_separation_J_per_m2": 0.825, "spacing_between_outer_planes_A": 2.917}, "cells": [{"contact_thickness": "4 planes", "contact_strains": [0.0073, -0.0031], "area_A2": 69.72, "weight": 0.5, "values": {"electron_barrier_eV": 0.205, "hole_barrier_eV": 1.873, "work_function_of_slab_underside_eV": 3.627, "vacuum_level_change_on_adding_sheet_eV": 0.796, "rigid_work_of_separation_J_per_m2": 0.785, "spacing_between_outer_planes_A": 2.944}, "largest_force_eV_per_A": 0.019, "structure_from_learned_potential": {"cell_A": [[3.172, 0.0, 0.0], [0.0, 21.978, 0.0], [0.0, 0.0, 27.279]], "symbols": ["Mo", "S", "S", "Mo", "S", "S", "Mo", "S", "S", "Mo", "S", "S", "Mo", "S", "S", "Mo", "S", "S", "Mo", "S", "S", "Mo", "S", "S", "Ta", "Ta", "Ta", "Ta", "Ta", "Ta", "Ta", "C", "C", "C", "C", "C", "C", "C", "Ta", "Ta", "Ta", "Ta", "Ta", "Ta", "Ta", "C", "C", "C", "C", "C", "C", "C", "Ta", "Ta", "Ta", "Ta", "Ta", "Ta", "Ta", "C", "C", "C", "C", "C", "C", "C", "Ta", "Ta", "Ta", "Ta", "Ta", "Ta", "Ta", "C", "C", "C", "C", "C", "C", "C"], "positions_A": [[2.329, 8.423, 18.578], [2.34, 10.387, 19.958], [2.356, 10.096, 16.86], [3.927, 11.159, 18.31], [3.91, 13.1, 19.716], [3.879, 12.864, 16.607], [2.323, 13.905, 18.092], [2.362, 15.778, 19.601], [2.406, 15.732, 16.499], [3.955, 16.694, 18.042], [3.903, 18.454, 19.682], [3.868, 18.619, 16.57], [2.307, 19.458, 18.18], [2.339, 21.146, 19.911], [2.358, 21.427, 16.81], [3.93, 22.196, 18.443], [3.909, 23.904, 20.157], [3.903, 24.138, 17.05], [2.32, 24.927, 18.665], [2.326, 26.729, 20.28], [2.331, 26.78, 17.169], [3.914, 27.666, 18.724], [3.913, 29.575, 20.198], [3.908, 29.405, 17.088], [0.053, 18.842, 13.659], [-0.059, 15.698, 13.661], [0.046, 12.557, 13.657], [-0.021, 9.418, 13.644], [0.01, 6.28, 13.641], [0.013, 3.138, 13.641], [-0.025, 0.001, 13.646], [1.592, 20.403, 13.823], [1.583, 17.267, 13.807], [1.585, 14.128, 13.808], [1.587, 10.993, 13.825], [1.589, 7.852, 13.827], [1.585, 4.708, 13.83], [1.588, 1.565, 13.827], [1.586, 20.408, 11.477], [1.586, 17.269, 11.477], [1.586, 14.129, 11.477], [1.586, 10.989, 11.477], [1.586, 7.849, 11.477], [1.586, 4.71, 11.477], [1.586, 1.57, 11.477], [3.172, 0.0, 11.579], [3.172, 18.838, 11.579], [3.172, 15.699, 11.579], [3.172, 12.559, 11.579], [3.172, 9.419, 11.579], [3.172, 6.28, 11.579], [3.172, 3.14, 11.579], [3.172, 0.0, 9.378], [3.172, 18.838, 9.378], [3.172, 15.699, 9.378], [3.172, 12.559, 9.378], [3.172, 9.419, 9.378], [3.172, 6.28, 9.378], [3.172, 3.14, 9.378], [1.586, 1.57, 9.257], [1.586, 20.408, 9.257], [1.586, 17.269, 9.257], [1.586, 14.129, 9.257], [1.586, 10.989, 9.257], [1.586, 7.849, 9.257], [1.586, 4.71, 9.257], [1.586, 1.57, 7.212], [1.586, 20.408, 7.212], [1.586, 17.269, 7.212], [1.586, 14.129, 7.212], [1.586, 10.989, 7.212], [1.586, 7.849, 7.212], [1.586, 4.71, 7.212], [0.0, 3.14, 7.0], [0.0, 0.0, 7.0], [0.0, 18.838, 7.0], [0.0, 15.699, 7.0], [0.0, 12.559, 7.0], [0.0, 9.419, 7.0], [0.0, 6.28, 7.0]]}, "structure_after_dft": {"cell_A": [[3.172, 0.0, 0.0], [0.0, 21.978, 0.0], [0.0, 0.0, 27.279]], "symbols": ["Mo", "S", "S", "Mo", "S", "S", "Mo", "S", "S", "Mo", "S", "S", "Mo", "S", "S", "Mo", "S", "S", "Mo", "S", "S", "Mo", "S", "S", "Ta", "Ta", "Ta", "Ta", "Ta", "Ta", "Ta", "C", "C", "C", "C", "C", "C", "C", "Ta", "Ta", "Ta", "Ta", "Ta", "Ta", "Ta", "C", "C", "C", "C", "C", "C", "C", "Ta", "Ta", "Ta", "Ta", "Ta", "Ta", "Ta", "C", "C", "C", "C", "C", "C", "C", "Ta", "Ta", "Ta", "Ta", "Ta", "Ta", "Ta", "C", "C", "C", "C", "C", "C", "C"], "positions_A": [[2.348, 8.401, 18.449], [2.362, 10.364, 19.819], [2.389, 10.06, 16.712], [3.944, 11.13, 18.18], [3.909, 13.073, 19.585], [3.866, 12.851, 16.484], [2.324, 13.89, 17.983], [2.382, 15.774, 19.484], [2.431, 15.733, 16.405], [3.971, 16.707, 17.943], [3.911, 18.482, 19.556], [3.868, 18.629, 16.457], [2.321, 19.486, 18.06], [2.366, 21.177, 19.769], [2.394, 21.458, 16.661], [3.955, 22.227, 18.305], [3.93, 23.913, 20.029], [3.918, 24.172, 16.915], [2.342, 24.941, 18.544], [2.352, 26.728, 20.166], [2.359, 26.788, 17.046], [3.938, 27.661, 18.612], [3.932, 29.568, 20.072], [3.921, 29.379, 16.956], [0.06, 18.833, 13.709], [-0.064, 15.697, 13.706], [0.055, 12.563, 13.709], [-0.032, 9.426, 13.697], [0.005, 6.283, 13.687], [0.016, 3.134, 13.689], [-0.042, -0.01, 13.7], [1.584, 20.402, 13.814], [1.586, 17.265, 13.8], [1.587, 14.13, 13.802], [1.584, 10.993, 13.817], [1.588, 7.852, 13.835], [1.581, 4.708, 13.843], [1.588, 1.564, 13.834], [1.586, 20.408, 11.521], [1.586, 17.269, 11.521], [1.586, 14.129, 11.521], [1.586, 10.989, 11.521], [1.586, 7.849, 11.521], [1.586, 4.71, 11.521], [1.586, 1.57, 11.521], [3.172, 0.0, 11.633], [3.172, 18.838, 11.633], [3.172, 15.699, 11.633], [3.172, 12.559, 11.633], [3.172, 9.419, 11.633], [3.172, 6.28, 11.633], [3.172, 3.14, 11.633], [3.172, 0.0, 9.439], [3.172, 18.838, 9.439], [3.172, 15.699, 9.439], [3.172, 12.559, 9.439], [3.172, 9.419, 9.439], [3.172, 6.28, 9.439], [3.172, 3.14, 9.439], [1.586, 1.57, 9.305], [1.586, 20.408, 9.305], [1.586, 17.269, 9.305], [1.586, 14.129, 9.305], [1.586, 10.989, 9.305], [1.586, 7.849, 9.305], [1.586, 4.71, 9.305], [1.586, 1.57, 7.266], [1.586, 20.408, 7.266], [1.586, 17.269, 7.266], [1.586, 14.129, 7.266], [1.586, 10.989, 7.266], [1.586, 7.849, 7.266], [1.586, 4.71, 7.266], [0.0, 3.14, 7.078], [0.0, 0.0, 7.078], [0.0, 18.838, 7.078], [0.0, 15.699, 7.078], [0.0, 12.559, 7.078], [0.0, 9.419, 7.078], [0.0, 6.28, 7.078]]}}, {"contact_thickness": "5 planes", "contact_strains": [0.0073, -0.0031], "area_A2": 69.72, "weight": 0.5, "values": {"electron_barrier_eV": 0.226, "hole_barrier_eV": 1.852, "work_function_of_slab_underside_eV": 3.686, "vacuum_level_change_on_adding_sheet_eV": 0.753, "rigid_work_of_separation_J_per_m2": 0.865, "spacing_between_outer_planes_A": 2.89}, "largest_force_eV_per_A": 0.018, "structure_from_learned_potential": {"cell_A": [[3.172, 0.0, 0.0], [0.0, 21.978, 0.0], [0.0, 0.0, 29.517]], "symbols": ["Mo", "S", "S", "Mo", "S", "S", "Mo", "S", "S", "Mo", "S", "S", "Mo", "S", "S", "Mo", "S", "S", "Mo", "S", "S", "Mo", "S", "S", "Ta", "Ta", "Ta", "Ta", "Ta", "Ta", "Ta", "C", "C", "C", "C", "C", "C", "C", "Ta", "Ta", "Ta", "Ta", "Ta", "Ta", "Ta", "C", "C", "C", "C", "C", "C", "C", "Ta", "Ta", "Ta", "Ta", "Ta", "Ta", "Ta", "C", "C", "C", "C", "C", "C", "C", "Ta", "Ta", "Ta", "Ta", "Ta", "Ta", "Ta", "C", "C", "C", "C", "C", "C", "C", "Ta", "Ta", "Ta", "Ta", "Ta", "Ta", "Ta", "C", "C", "C", "C", "C", "C", "C"], "positions_A": [[2.32, 8.422, 20.818], [2.331, 10.385, 22.202], [2.346, 10.1, 19.104], [3.918, 11.16, 20.555], [3.904, 13.099, 21.963], [3.874, 12.866, 18.853], [2.317, 13.906, 20.339], [2.354, 15.778, 21.848], [2.396, 15.732, 18.747], [3.947, 16.693, 20.288], [3.896, 18.454, 21.929], [3.863, 18.618, 18.816], [2.3, 19.456, 20.426], [2.329, 21.147, 22.155], [2.347, 21.424, 19.056], [3.92, 22.194, 20.685], [3.901, 23.905, 22.397], [3.896, 24.135, 19.29], [2.312, 24.926, 20.904], [2.318, 26.729, 22.517], [2.322, 26.779, 19.407], [3.905, 27.665, 20.962], [3.905, 29.574, 22.437], [3.9, 29.407, 19.326], [0.051, 18.842, 15.892], [-0.058, 15.698, 15.892], [0.044, 12.556, 15.889], [-0.018, 9.418, 15.875], [0.009, 6.279, 15.874], [0.013, 3.138, 15.874], [-0.022, -0.001, 15.876], [1.593, 20.401, 16.059], [1.582, 17.265, 16.045], [1.584, 14.128, 16.045], [1.588, 10.993, 16.062], [1.589, 7.851, 16.064], [1.586, 4.708, 16.067], [1.588, 1.565, 16.064], [1.586, 20.408, 13.727], [1.586, 17.269, 13.727], [1.586, 14.129, 13.727], [1.586, 10.989, 13.727], [1.586, 7.849, 13.727], [1.586, 4.71, 13.727], [1.586, 1.57, 13.727], [3.172, 0.0, 13.792], [3.172, 18.838, 13.792], [3.172, 15.699, 13.792], [3.172, 12.559, 13.792], [3.172, 9.419, 13.792], [3.172, 6.28, 13.792], [3.172, 3.14, 13.792], [3.172, 0.0, 11.538], [3.172, 18.838, 11.538], [3.172, 15.699, 11.538], [3.172, 12.559, 11.538], [3.172, 9.419, 11.538], [3.172, 6.28, 11.538], [3.172, 3.14, 11.538], [1.586, 1.57, 11.536], [1.586, 20.408, 11.536], [1.586, 17.269, 11.536], [1.586, 14.129, 11.536], [1.586, 10.989, 11.536], [1.586, 7.849, 11.536], [1.586, 4.71, 11.536], [1.586, 1.57, 9.362], [1.586, 20.408, 9.362], [1.586, 17.269, 9.362], [1.586, 14.129, 9.362], [1.586, 10.989, 9.362], [1.586, 7.849, 9.362], [1.586, 4.71, 9.362], [0.0, 3.14, 9.28], [0.0, 0.0, 9.28], [0.0, 18.838, 9.28], [0.0, 15.699, 9.28], [0.0, 12.559, 9.28], [0.0, 9.419, 9.28], [0.0, 6.28, 9.28], [0.0, 3.14, 7.218], [0.0, 0.0, 7.218], [0.0, 18.838, 7.218], [0.0, 15.699, 7.218], [0.0, 12.559, 7.218], [0.0, 9.419, 7.218], [0.0, 6.28, 7.218], [1.586, 4.71, 7.0], [1.586, 1.57, 7.0], [1.586, 20.408, 7.0], [1.586, 17.269, 7.0], [1.586, 14.129, 7.0], [1.586, 10.989, 7.0], [1.586, 7.849, 7.0]]}, "structure_after_dft": {"cell_A": [[3.172, 0.0, 0.0], [0.0, 21.978, 0.0], [0.0, 0.0, 29.517]], "symbols": ["Mo", "S", "S", "Mo", "S", "S", "Mo", "S", "S", "Mo", "S", "S", "Mo", "S", "S", "Mo", "S", "S", "Mo", "S", "S", "Mo", "S", "S", "Ta", "Ta", "Ta", "Ta", "Ta", "Ta", "Ta", "C", "C", "C", "C", "C", "C", "C", "Ta", "Ta", "Ta", "Ta", "Ta", "Ta", "Ta", "C", "C", "C", "C", "C", "C", "C", "Ta", "Ta", "Ta", "Ta", "Ta", "Ta", "Ta", "C", "C", "C", "C", "C", "C", "C", "Ta", "Ta", "Ta", "Ta", "Ta", "Ta", "Ta", "C", "C", "C", "C", "C", "C", "C", "Ta", "Ta", "Ta", "Ta", "Ta", "Ta", "Ta", "C", "C", "C", "C", "C", "C", "C"], "positions_A": [[2.352, 8.393, 20.672], [2.368, 10.364, 22.03], [2.403, 10.04, 18.921], [3.95, 11.119, 20.387], [3.906, 13.068, 21.786], [3.852, 12.837, 18.688], [2.32, 13.886, 20.186], [2.393, 15.772, 21.685], [2.452, 15.73, 18.61], [3.984, 16.707, 20.147], [3.909, 18.486, 21.756], [3.86, 18.635, 18.661], [2.317, 19.494, 20.262], [2.374, 21.18, 21.974], [2.409, 21.473, 18.863], [3.966, 22.234, 20.513], [3.934, 23.906, 22.252], [3.92, 24.188, 19.136], [2.344, 24.942, 20.774], [2.354, 26.723, 22.403], [2.361, 26.79, 19.282], [3.94, 27.658, 20.849], [3.935, 29.57, 22.302], [3.923, 29.365, 19.183], [0.09, 18.832, 15.979], [-0.098, 15.699, 15.975], [0.084, 12.566, 15.98], [-0.052, 9.429, 15.965], [0.006, 6.284, 15.949], [0.028, 3.132, 15.952], [-0.069, -0.012, 15.97], [1.582, 20.399, 16.081], [1.585, 17.263, 16.068], [1.588, 14.129, 16.07], [1.581, 10.993, 16.084], [1.592, 7.853, 16.102], [1.575, 4.708, 16.112], [1.59, 1.562, 16.102], [1.586, 20.408, 13.837], [1.586, 17.269, 13.837], [1.586, 14.129, 13.837], [1.586, 10.989, 13.837], [1.586, 7.849, 13.837], [1.586, 4.71, 13.837], [1.586, 1.57, 13.837], [3.172, 0.0, 13.833], [3.172, 18.838, 13.833], [3.172, 15.699, 13.833], [3.172, 12.559, 13.833], [3.172, 9.419, 13.833], [3.172, 6.28, 13.833], [3.172, 3.14, 13.833], [3.172, 0.0, 11.602], [3.172, 18.838, 11.602], [3.172, 15.699, 11.602], [3.172, 12.559, 11.602], [3.172, 9.419, 11.602], [3.172, 6.28, 11.602], [3.172, 3.14, 11.602], [1.586, 1.57, 11.609], [1.586, 20.408, 11.609], [1.586, 17.269, 11.609], [1.586, 14.129, 11.609], [1.586, 10.989, 11.609], [1.586, 7.849, 11.609], [1.586, 4.71, 11.609], [1.586, 1.57, 9.393], [1.586, 20.408, 9.393], [1.586, 17.269, 9.393], [1.586, 14.129, 9.393], [1.586, 10.989, 9.393], [1.586, 7.849, 9.393], [1.586, 4.71, 9.393], [0.0, 3.14, 9.374], [0.0, 0.0, 9.374], [0.0, 18.838, 9.374], [0.0, 15.699, 9.374], [0.0, 12.559, 9.374], [0.0, 9.419, 9.374], [0.0, 6.28, 9.374], [0.0, 3.14, 7.282], [0.0, 0.0, 7.282], [0.0, 18.838, 7.282], [0.0, 15.699, 7.282], [0.0, 12.559, 7.282], [0.0, 9.419, 7.282], [0.0, 6.28, 7.282], [1.586, 4.71, 7.086], [1.586, 1.57, 7.086], [1.586, 20.408, 7.086], [1.586, 17.269, 7.086], [1.586, 14.129, 7.086], [1.586, 10.989, 7.086], [1.586, 7.849, 7.086]]}}], "notes_on_the_results": {"notes": ["in the first cell, the atoms of the sheet's lowest plane differ in height by 0.6 Å, so the barriers are means over unlike places", "in the second cell, the atoms of the sheet's lowest plane differ in height by 0.7 Å, so the barriers are means over unlike places", "in the slab's own method the sheet's conduction edge lies at +0.05 eV from the Fermi level, so with 0.1 eV of smearing electrons enter that band and hold the Fermi level there; the electron barrier uses HSE06's edge with its spin–orbit shift, which lies at +0.17 eV from that one", "some of the sheet's atoms lie about a bond's length from the contact's, so mixed states may lie in its gap"]}, "run_times": ["starting structure from the learned potential PET-MAD, 2 runs (80 to 94 atoms): 64 to 67 s each on 16 vCPUs (AMD EPYC).", "r²SCAN+rVV10 relaxation in our DFT code, 2 runs (80 to 94 atoms): 649 to 883 s each on 16 vCPUs (AMD EPYC, Intel Xeon).", "r²SCAN+rVV10 single point in our DFT code, 2 runs (80 to 94 atoms): 71 to 117 s each on 60 vCPUs (AMD EPYC).", "r²SCAN+rVV10 single points on the whole and its two parts in our DFT code, 2 runs (80 to 94 atoms): 190 to 680 s each on 16 vCPUs (AMD EPYC)."]}